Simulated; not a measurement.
{"defect": "a vacancy of O", "passivant": "F", "place": "0.1 Å into the amorphous Al₂O₃ from interface 1, amorphous ZrO₂ under amorphous Al₂O₃", "stack": "amorphous ZrO₂ on amorphous Al₂O₃", "series": ["the passivants of one O vacancy (at O247, a vacancy of O) in a stack of amorphous ZrO₂ on amorphous Al₂O₃, by the passivant", "F at the O vacancy of amorphous Al₂O₃ in a stack of amorphous ZrO₂ on amorphous Al₂O₃, by its depth at interface 1, amorphous ZrO₂ under amorphous Al₂O₃"], "model": "The clean cell has 250 atoms and is 11.0 × 11.0 Å in the plane. It repeats 12 Å of amorphous ZrO₂ and 11 Å of amorphous Al₂O₃, with no vacuum. The periodic stack has 12 Å of amorphous ZrO₂ and 11 Å of amorphous Al₂O₃, with two abrupt interfaces and no hydrogen. Both glasses were melted and quenched together, with walls to keep their cations from mixing, on the learned potential NEP89, and then annealed on the learned potential PET-MAD, while a restraint kept the layers from polarising along the normal. This one was chosen from 8 that r²SCAN relaxed, by their energies, gaps, built-in fields and odd coordinations. It was made with Hf, of which Zr then replaced all. r²SCAN aged it by keeping whichever of 294 local disturbances lowered it, and relaxed its atoms and its period at a fixed area. The glass rearranged a little on that replacement, with atoms moving by up to 1.3 Å. It is one model of many possible local structures.", "method": "Plane-wave PAW DFT in our DFT code, with waves that fade out about a cutoff of 510 eV and end at 561, the one k-point (¼, ¼, ¼) and 0.01 eV of Gaussian smearing. The meta-GGA r²SCAN and the screened hybrid HSE06 each relaxed all the atoms, at a fixed lattice. The learned potential PET-MAD, which knows no charge, relaxed 50 starts of the bare defect and 44 with the passivant, and proposed their forms. Rough neutral single points, and then the relaxed states' orbitals, suggested which charges could be stable with the Fermi level between about -0.2 and 5.4 eV on HSE06's scale below. No charge past ±4 was tried, nor past ±2 in a cell that differs from the clean one only by an O atom or an added H. r²SCAN relaxed the likeliest forms, and any that were built by rule, with the charge +2, +1, 0 or −1 when bare and +3, +2, +1, 0 or −1 with the passivant. In each charge that the bare defect or the passivated one held, it also relaxed any new form among the lowest two that another learned potential found from those forms and 32 or more distortions. For the bare and the passivated defect that search had two rounds, whose starts and forms are counted together, repeats included. The second had more and other distortions, and handed up to twice as many forms to r²SCAN. HSE06 relaxed the lowest of them, and further starts. Each charge's lowest state was then solved again with a free spin and a search for lower electronic states. A charge counts only if it stays at the defect, and its periodic images are removed by this study's own solution of Komsa and Pasquarello's model for layered dielectrics. The single points are only of the charges that HSE06 holds. So small a cell can't show a shallow level. A layer's band edges are calculated apart, in the same functional on a k-mesh, and lined up by the potential at its inner atoms. They are the bulk material's, and lack a thin layer's confinement, though a monolayer's are those of the lone sheet. A crystal's have r²SCAN's shift from spin–orbit coupling, which nothing else has, and a glass's lie in the tails of its bands. No energy has vibrations or temperature.", "known_errors": "Against 10 measured activation energies of H₂'s reaction with dangling bonds and of the H's loss, with zero-point terms, HSE06 was 0.35 eV off on average (16% of their size). That missed our marks, but beat predicting no change between like cases. The others' mean misses were: HISS 0.36 eV (17%), r²SCAN 0.39 eV (18%). At the Si and Ge of a channel, its barriers counted from H₂ in the gas were on average 0.33 eV too low (21%), and its energies to free an H atom 0.48 eV too high (18%). Some of the measured barriers count from H₂ dissolved in the oxide, which could move that first error by 0.1 eV (6%) either way. Those are all in Si, SiGe, SiC or SiO₂, and no other material's, passivant's or step's energy was checked. r²SCAN's anharmonic X–H stretches were on average 2.6% from 12 measured ones, some of them on free surfaces. That failed our check, as it did no better between like cases than predicting no change. Against 10 measured levels of dangling bonds at Si and SiC under SiO₂, HSE06 was 0.58 eV off on average (28% of the gap). That failed our check, as it did no better between like cases than predicting no change. On Si its +1/0 levels were on average 0.31 eV too low (28%), and its 0/−1 levels 0.13 eV too high (12%). On SiC those of a C adatom over a second-layer C, which may not be the measured centre, were 2.01 eV too high (62%). Against 46 measured levels of main-group defects in bulk crystals, placed in the middle of such stacks' channels, HSE06 gave a value for 43, and was 0.13 eV off on average (7% of the gap). That missed our marks, but beat predicting no change between like cases. Against 24 measured levels of transition metals placed likewise, HSE06 was 0.18 eV off on average (13% of the gap). That passed our check. Against 9 measured levels in insulators, which are less surely assigned, HSE06 gave a value for 7, and was 0.54 eV off on average (8% of the insulator's calculated gap), mostly too low. That missed our marks, but beat predicting no change between like cases. Against 36 measured valence offsets at insulators, HSE06 was 0.73 eV off on average (36% of their size), mostly too low. That missed our marks, but beat predicting no change between like cases. HSE06's isotropic hyperfine couplings were a median of 22% from 9 measured ones. That missed our marks, but beat predicting no change between like cases. A 4×4 k-mesh moved r²SCAN's formation energies of seven defects by up to 0.03 eV (about 1%) in a stack on Si that is 12 Å wide, and a Si vacancy's by 0.18 eV (about 5%) in one of 11 Å. The search for forms had one round unless the method says two, and it can miss a lower one, above all in a glass. After one round, a harder search put some charge over 0.1 eV lower in r²SCAN in 18 of 70 random defects, by 0.55 eV on average (19% of those formation energies) and up to 1.3. After two, a third round did so in 8 of 50 others, by 0.47 eV on average (23% of those formation energies) and up to 1.0. A state with fewer than two unpaired electrons had our DFT code's light search for lower electronic states, and its standard one lowered none of 180 such states. In 139 defects, VASP's r²SCAN levels on the same structures differed by 0.02 eV on average (0.8% of the first layer's HSE06 gap). In 73 cases drawn at random, a wider search from another seed found a passivated form over 0.1 eV lower in r²SCAN for 21, by up to 3.44 eV (74% of its binding energy). In 69 cases, VASP's r²SCAN binding energy on the same structures differed by 0.03 eV on average (0.5%).", "notes": ["The lone interstitial: In HSE06's charge −1 it brings the new bonds O71–Al121, O113–Al122, O115–Al168, Al166–F251 and Al169–F251. Charge +1 is lower in part of the gap, with holes in a new bond between two of the stack's anions beside the F.", "At a level outside the gap of amorphous ZrO₂, one of the two charges would in time give its carrier to those bands. It stays at the defect here, since this thin cell's gap is wider or its own atoms hold it.", "Bare: In HSE06 these atoms have left their sites in the clean stack, by up to 2.5 Å: in charge +2, Al134. The energies and levels of such a charge include that rearrangement.", "Bare: No vacancy was annealed. An ionic glass can close up around an ionised one, so charge +2 may reach lower forms, which would raise its levels. In two bulk cells of amorphous IGZO, anneals gained 0.5 to 0.9 eV, though much of that may have been the glass's own ageing.", "Bare: A level within about 1 eV of an edge of amorphous Al₂O₃ may be that of a carrier which the glass traps by itself, beside the defect.", "With the passivant: In HSE06's charge +3 the stack's own anions have bonded to each other (O116–O188), which takes two holes. A level that makes such a bond may be the stack's own, and the search reaches it beside only some defects.", "With the passivant: A level within about 1 eV of an edge of amorphous Al₂O₃ may be that of a carrier which the glass traps by itself, beside the defect.", "Bare: In HSE06's charge +2 the atoms that have moved or rebonded reach nearly or right across the cell, so that form may need its own periodic images."], "conventions": "Edges, levels and orbitals count from each functional's own valence edge of amorphous ZrO₂, where that layer comes nearest to the bare defect, though a lone interstitial inside that layer counts from the edge at its own place. A built-in field makes that edge vary with depth, which moves any energy that changes the charge. A binding energy is what it takes to remove the passivant, and a reaction energy is negative where passivation gives energy off. An energy at an edge or at mid-gap has the Fermi level there in amorphous ZrO₂, and each defect in its lowest held charge. Atoms keep their numbers in the clean stack, added ones follow those, and z runs across the layers. Each near atom is at its periodic image nearest the defect, so a bond may cross the cell's edge. An IAO charge is an atom's charge in our DFT code's intrinsic atomic orbitals.", "band_edges_eV": {"HSE06": {"amorphous ZrO₂": {"valence": 0.0, "conduction": 5.06}, "amorphous Al₂O₃": {"valence": -0.05, "conduction": 5.39}}, "HISS": {"amorphous ZrO₂": {"valence": 0.0, "conduction": 5.85}, "amorphous Al₂O₃": {"valence": -0.12, "conduction": 6.39}}, "TASK": {"amorphous ZrO₂": {"valence": 0.0, "conduction": 4.67}, "amorphous Al₂O₃": {"valence": 0.03, "conduction": 6.14}}, "r²SCAN": {"amorphous ZrO₂": {"valence": 0.0, "conduction": 3.99}, "amorphous Al₂O₃": {"valence": 0.04, "conduction": 4.41}}}, "binding_energy_eV": {"against a free F atom": {"with both in charge +2": {"HSE06": 2.88, "HISS": 3.01, "r²SCAN": 3.32}, "with both in charge +1": {"HSE06": 7.04, "HISS": 7.31, "r²SCAN": 7.35}, "with both in charge 0": {"HSE06": 5.89, "HISS": 6.21, "r²SCAN": 6.2}, "with both in charge −1": {"HSE06": 5.41, "HISS": 5.6}, "at the valence edge": {"HSE06": 3.1, "HISS": 3.65, "r²SCAN": 3.42}, "at mid-gap": {"HSE06": 4.85, "HISS": 4.91, "r²SCAN": 5.42}, "at the conduction edge": {"HSE06": 5.49, "HISS": 5.64, "r²SCAN": 6.2}}, "against interstitial F, as found at one place 5.5 Å into the amorphous Al₂O₃": {"at the valence edge, with that as the fluoride ion": {"HSE06": 2.55, "r²SCAN": 1.84}, "at mid-gap, with that as the fluoride ion": {"HSE06": 1.77, "r²SCAN": 1.84}, "at the conduction edge, with that as the fluoride ion": {"HSE06": -0.12, "r²SCAN": 0.63}, "at the valence edge, with that in its lowest charge, which in HSE06 is +1": {"HSE06": -0.4, "r²SCAN": 0.51}}}, "reaction_energy_at_mid-gap_eV": {"exchanging atoms with F₂ molecules": {"HSE06": -4.07, "HISS": -4.26, "r²SCAN": -4.56}, "from HF, giving off 1/2 H₂": {"HSE06": -1.17, "HISS": -1.22, "r²SCAN": -1.74}}, "effect on the gap of amorphous ZrO₂": {"bare, it has a deep level in the gap; with the passivant, it has a deep level in the gap": ["HSE06", "HISS", "TASK", "r²SCAN"]}, "lowest_held_charges_as_the_Fermi_level_rises_through_that_gap": {"bare": {"HSE06": ["+2", "0", "−1"], "HISS": ["+2", "0", "−1"], "TASK": ["+2", "0", "−1"], "r²SCAN": ["+2", "0"]}, "passivated": {"HSE06": ["+3", "+2", "+1", "0"], "HISS": ["+3", "+2", "+1", "0"], "TASK": ["+1", "0"], "r²SCAN": ["+1", "0"]}}, "charge_transition_levels_eV": {"bare": {"+2/+1, which are never the lowest together in HSE06": {"HSE06": 4.72, "HISS": 5.33, "TASK": 4.4, "r²SCAN": 3.93}, "+2/0": {"HSE06": 4.1, "HISS": 4.74, "TASK": 3.66, "r²SCAN": 3.32}, "+1/0, which are never the lowest together in HSE06": {"HSE06": 3.48, "HISS": 4.16, "TASK": 2.92, "r²SCAN": 2.7}, "0/−1": {"HSE06": 4.66, "HISS": 5.28, "TASK": 4.33}, "−1/−2": {"HSE06": 5.2, "HISS": 5.95, "TASK": 4.93}}, "passivated": {"+3/+2": {"HSE06": 0.22, "HISS": 0.64, "TASK": -0.77}, "+2/+1": {"HSE06": 0.56, "HISS": 1.03, "TASK": -0.25, "r²SCAN": -0.1}, "+1/0": {"HSE06": 4.62, "HISS": 5.25, "TASK": 4.23, "r²SCAN": 3.85}, "0/−1": {"HSE06": 5.14, "HISS": 5.89, "TASK": 4.82}}}, "agreement_of_the_functionals": {"spread_of_the_binding_energy_at_mid-gap": "0.57 eV, or 12% of HSE06's binding energy", "all_give_the_reaction_with_the_elements_one_sign": true}, "bare_at_mid-gap_in_HSE06": [{"charge": "+2", "net_spin_moment_mu_B": 0, "atoms": [{"atom": "Al131", "bonds_angstrom": {"O228": 1.737, "O244": 1.74, "O88": 1.769, "O82": 1.774}, "bond_angles_degrees": [88.9, 94.2, 108.4, 115.3, 118.6, 125.0], "iao_charge": 1.32, "iao_charge_in_the_clean_stack": 1.28}, {"atom": "Al134", "bonds_angstrom": {"O118": 1.827, "O48": 1.829, "O238": 1.852, "O88": 1.891, "O82": 1.908}, "iao_charge": 1.25, "iao_charge_in_the_clean_stack": 1.27}, {"atom": "Zr2", "bonds_angstrom": {"O221": 1.956, "O48": 2.006, "O210": 2.011, "O226": 2.035, "O50": 2.2, "O82": 2.766}, "iao_charge": 1.58, "iao_charge_in_the_clean_stack": 1.62}, {"atom": "Zr12", "bonds_angstrom": {"O53": 2.009, "O104": 2.041, "O93": 2.092, "O64": 2.102, "O210": 2.168, "O54": 2.186}, "iao_charge": 1.55, "iao_charge_in_the_clean_stack": 1.6}, {"atom": "O48", "bonds_angstrom": {"Al134": 1.829, "Zr2": 2.006, "Zr24": 2.143}, "bond_angles_degrees": [102.6, 120.1, 129.2], "iao_charge": -0.82, "iao_charge_in_the_clean_stack": -0.79}, {"atom": "Zr22", "bonds_angstrom": {"O41": 1.941, "O64": 2.0, "O117": 2.012, "O244": 2.03, "O94": 2.404}, "iao_charge": 1.65, "iao_charge_in_the_clean_stack": 1.67}, {"atom": "O82", "bonds_angstrom": {"Al131": 1.774, "Al134": 1.908, "Zr8": 2.167, "Zr2": 2.766}, "bond_angles_degrees": [88.7, 90.6, 91.4, 118.2, 129.1, 133.0], "iao_charge": -0.89, "iao_charge_in_the_clean_stack": -0.86}, {"atom": "O86", "bonds_angstrom": {"Zr25": 2.157, "Zr38": 2.183, "Zr37": 2.348, "Zr3": 2.373}, "bond_angles_degrees": [88.4, 90.3, 91.6, 93.1, 112.4, 156.0], "iao_charge": -0.83, "iao_charge_in_the_clean_stack": -0.86}], "distances_across_the_defect_angstrom": {"Al131–Al134": 2.62, "Al134–Zr2": 3.32, "Al131–Zr2": 4.18}, "new_bonds_angstrom": {"Zr2–O82": 2.77, "Zr15–O245": 2.6, "Zr22–O94": 2.4, "O48–Al134": 1.83, "O82–Al134": 1.91, "O88–Al134": 1.89, "O115–Al168": 1.83, "O118–Al134": 1.83, "Al131–O244": 1.74, "Al162–O191": 1.98}, "broken_bonds_angstrom": {"Zr12–O48": 3.65, "Zr22–O82": 3.73, "O86–Al161": 2.62, "O88–Al124": 2.36, "Al134–O191": 4.6, "Al134–O232": 3.61, "Al134–O242": 3.84, "Al168–O244": 2.95}, "largest_move_of_a_host_atom_angstrom": {"within 5 Å": 2.45, "beyond": 0.78}, "included_correction_for_periodic_images_eV": 0.09}], "passivated_in_HSE06": [{"charge": "+3", "net_spin_moment_mu_B": 0, "atoms": [{"atom": "F251", "bonds_angstrom": {"Al134": 1.816, "Zr2": 2.217}, "bond_angles_degrees": [137.8], "iao_charge": -0.51}, {"atom": "Zr15", "bonds_angstrom": {"O179": 2.005, "O44": 2.05, "O103": 2.067, "O50": 2.138, "O221": 2.157, "O226": 2.217}, "iao_charge": 1.63, "iao_charge_in_the_clean_stack": 1.63}, {"atom": "O66", "bonds_angstrom": {"Al158": 1.754, "Zr13": 2.203, "Zr29": 2.265}, "bond_angles_degrees": [101.2, 116.4, 121.1], "iao_charge": -0.9, "iao_charge_in_the_clean_stack": -0.89}, {"atom": "Zr36", "bonds_angstrom": {"O47": 2.051, "O51": 2.071, "O89": 2.074, "O184": 2.089, "O175": 2.119, "O75": 2.211}, "iao_charge": 1.62, "iao_charge_in_the_clean_stack": 1.62}, {"atom": "O237", "bonds_angstrom": {"Zr29": 2.068, "Zr14": 2.232, "Zr9": 2.27}, "bond_angles_degrees": [101.2, 104.7, 138.3], "iao_charge": -0.85, "iao_charge_in_the_clean_stack": -0.89}, {"atom": "O86", "bonds_angstrom": {"Zr25": 2.127, "Zr38": 2.159, "Zr3": 2.316, "Zr37": 2.475}, "bond_angles_degrees": [89.8, 92.6, 93.4, 94.9, 112.4, 152.4], "iao_charge": -0.82, "iao_charge_in_the_clean_stack": -0.86}, {"atom": "Al161", "bonds_angstrom": {"O236": 1.806, "O49": 1.827, "O101": 1.832, "O173": 1.84, "O189": 1.902}, "iao_charge": 1.22, "iao_charge_in_the_clean_stack": 1.18}, {"atom": "O116", "bonds_angstrom": {"O188": 1.445, "Al140": 1.812, "Al152": 2.044}, "bond_angles_degrees": [101.9, 112.5, 126.2], "iao_charge": -0.42, "iao_charge_in_the_clean_stack": -0.91}], "new_bonds_angstrom": {"Zr2–F251": 2.22, "Zr9–O237": 2.27, "Zr22–O53": 2.26, "O115–Al126": 2.19, "O116–O188": 1.45, "O119–Al149": 1.97, "Al123–O245": 1.9, "Al131–O244": 1.84, "Al134–F251": 1.82}, "broken_bonds_angstrom": {"Zr15–O66": 3.04, "Zr36–O237": 3.22, "O86–Al161": 2.69, "O116–Al123": 2.54, "Al156–O245": 2.77}, "largest_move_of_a_host_atom_angstrom": {"within 5 Å": 0.87, "beyond": 0.85}, "included_correction_for_periodic_images_eV": 0.53}, {"charge": "+2", "net_spin_moment_mu_B": 1, "atoms": [{"atom": "F251", "bonds_angstrom": {"Al134": 1.83, "Zr2": 2.231}, "bond_angles_degrees": [140.4], "iao_charge": -0.51}, {"atom": "O116", "bonds_angstrom": {"Al140": 1.791, "Al152": 1.949}, "bond_angles_degrees": [115.6], "iao_charge": -0.48, "iao_charge_in_the_clean_stack": -0.91}, {"atom": "Zr36", "bonds_angstrom": {"O47": 2.047, "O51": 2.067, "O89": 2.075, "O184": 2.1, "O175": 2.121, "O75": 2.232}, "iao_charge": 1.61, "iao_charge_in_the_clean_stack": 1.62}, {"atom": "O237", "bonds_angstrom": {"Zr29": 2.068, "Zr14": 2.233, "Zr9": 2.298}, "bond_angles_degrees": [100.4, 104.1, 137.9], "iao_charge": -0.86, "iao_charge_in_the_clean_stack": -0.89}, {"atom": "O86", "bonds_angstrom": {"Zr25": 2.131, "Zr38": 2.163, "Zr3": 2.299, "Zr37": 2.462}, "bond_angles_degrees": [90.2, 92.6, 94.0, 94.5, 112.3, 152.8], "iao_charge": -0.82, "iao_charge_in_the_clean_stack": -0.86}, {"atom": "Al161", "bonds_angstrom": {"O236": 1.801, "O101": 1.825, "O49": 1.829, "O173": 1.837, "O189": 1.905}, "iao_charge": 1.22, "iao_charge_in_the_clean_stack": 1.18}, {"atom": "Al123", "bonds_angstrom": {"O221": 1.788, "O100": 1.813, "O188": 1.818, "O201": 1.822}, "bond_angles_degrees": [100.1, 103.7, 105.9, 107.6, 112.7, 124.2], "iao_charge": 1.27, "iao_charge_in_the_clean_stack": 1.26}], "new_bonds_angstrom": {"Zr2–F251": 2.23, "Zr9–O237": 2.3, "Zr22–O53": 2.27, "O115–Al126": 2.19, "Al131–O244": 1.84, "Al134–F251": 1.83}, "broken_bonds_angstrom": {"Zr36–O237": 3.13, "O86–Al161": 2.72, "O116–Al123": 2.4}, "largest_move_of_a_host_atom_angstrom": {"within 5 Å": 0.83, "beyond": 0.6}, "hirshfeld_spins": {"O116": 0.73, "O188": 0.13}, "hyperfine_couplings_MHz": [{"atom": "O116", "isotope": "O-17", "isotropic": -55.7, "principal_values": [-306.9, 69.6, 70.3]}, {"atom": "O188", "isotope": "O-17", "isotropic": -28.5, "principal_values": [-76.7, -4.4, -4.4]}, {"atom": "O228", "isotope": "O-17", "isotropic": -19.3, "principal_values": [-38.6, -9.6, -9.6]}, {"atom": "Al140", "isotope": "Al-27", "isotropic": -31.6, "principal_values": [-33.3, -33.0, -28.5]}], "localised_orbitals": [{"eV": 1.61, "spin": "down", "filling": 0.0, "share_on_the_near_atoms": 0.79, "largest_shares": {"O116": 0.7, "O188": 0.12}}], "included_correction_for_periodic_images_eV": 0.23}, {"charge": "+1", "net_spin_moment_mu_B": 0, "atoms": [{"atom": "F251", "bonds_angstrom": {"Al134": 1.827, "Zr2": 2.245}, "bond_angles_degrees": [142.4], "iao_charge": -0.52}], "new_bonds_angstrom": {"Zr2–F251": 2.25, "Zr22–O53": 2.27, "Al131–O244": 1.85, "Al134–F251": 1.83}, "largest_move_of_a_host_atom_angstrom": {"within 5 Å": 0.81, "beyond": 0.33}, "included_correction_for_periodic_images_eV": 0.05, "near_atoms_angstrom": {"F251": [-0.07, 0.06, 0.02], "Al134": [1.42, 0.69, 0.86], "Zr2": [-1.83, 0.72, -1.22], "O238": [2.21, 1.15, -0.72], "Al131": [0.46, -2.55, 0.12], "O228": [0.49, -1.93, 1.75], "O242": [0.86, 2.46, 0.89], "O191": [0.63, 0.68, 2.61], "O48": [-0.43, 1.89, -2.06], "O82": [-0.54, -2.57, -1.26], "O221": [-2.9, -0.71, -0.09], "O116": [-1.77, -0.71, 2.37], "O88": [2.12, -2.2, -0.15], "O232": [2.97, -0.31, 1.39], "Al152": [-1.25, 0.96, 2.89], "Zr24": [1.12, 2.98, -1.08], "Al124": [2.29, -2.01, 1.9]}}, {"charge": "0", "net_spin_moment_mu_B": 1, "atoms": [{"atom": "F251", "bonds_angstrom": {"Al134": 1.797, "Zr2": 2.356}, "bond_angles_degrees": [138.1], "iao_charge": -0.53}, {"atom": "Zr2", "bonds_angstrom": {"O210": 2.021, "O48": 2.034, "O226": 2.152, "O221": 2.176, "O50": 2.205, "F251": 2.356}, "iao_charge": 1.42, "iao_charge_in_the_clean_stack": 1.62}, {"atom": "Zr12", "bonds_angstrom": {"O48": 2.126, "O104": 2.157, "O64": 2.173, "O53": 2.22, "O54": 2.222, "O93": 2.227, "O210": 2.289}, "iao_charge": 1.47, "iao_charge_in_the_clean_stack": 1.6}], "new_bonds_angstrom": {"Zr2–F251": 2.36, "Zr22–O53": 2.25, "Al131–O244": 1.87, "Al134–F251": 1.8}, "largest_move_of_a_host_atom_angstrom": {"within 5 Å": 0.78, "beyond": 0.35}, "hirshfeld_spins": {"Zr2": 0.39, "Zr12": 0.33}, "hyperfine_couplings_MHz": [{"atom": "F251", "isotope": "F-19", "isotropic": 70.7, "principal_values": [61.4, 62.9, 87.9]}, {"atom": "Zr2", "isotope": "Zr-91", "isotropic": -21.2, "principal_values": [-44.6, -17.1, -1.9]}, {"atom": "Zr12", "isotope": "Zr-91", "isotropic": 22.4, "principal_values": [-7.0, 32.4, 41.7]}, {"atom": "O50", "isotope": "O-17", "isotropic": -7.4, "principal_values": [-16.8, -3.4, -2.0]}], "localised_orbitals": [{"eV": 3.88, "spin": "up", "filling": 1.0, "share_on_the_near_atoms": 0.42, "largest_shares": {"Zr2": 0.32, "Zr12": 0.28, "O210": 0.06, "O50": 0.05}}], "included_correction_for_periodic_images_eV": 0.0}, {"charge": "−1", "net_spin_moment_mu_B": 0, "atoms": [{"atom": "F251", "bonds_angstrom": {"Al134": 1.797, "Al131": 2.133, "Zr2": 2.663}, "bond_angles_degrees": [114.3, 119.9, 125.8], "iao_charge": -0.52}], "new_bonds_angstrom": {"Zr2–F251": 2.66, "Zr22–O53": 2.3, "Al131–O244": 1.99, "Al131–F251": 2.13, "Al134–F251": 1.8}, "largest_move_of_a_host_atom_angstrom": {"within 5 Å": 0.62, "beyond": 0.28}, "localised_orbitals": [{"eV": 4.41, "spin": "both", "filling": 1.0, "share_on_the_near_atoms": 0.37, "largest_shares": {"Zr2": 0.29, "Zr12": 0.25, "Zr40": 0.06, "O50": 0.06}}], "included_correction_for_periodic_images_eV": 0.0}], "higher_forms_with_the_passivant": {"charge +1": {"r²SCAN": [{"eV_higher": 0.2, "net_spin_moment_mu_B": 0, "new_bonds_angstrom": {"Zr2–F251": 2.24, "Zr22–O53": 2.39, "O88–Al134": 1.8, "O95–Al124": 2.18, "O115–Al168": 1.85, "Al131–O244": 1.75, "Al134–F251": 1.78, "Al162–O191": 2.05}, "broken_bonds_angstrom": {"O88–Al124": 2.83, "Al134–O191": 3.27, "Al134–O242": 3.14, "Al168–O244": 2.82}}]}}, "charges_tried_and_not_held_with_the_passivant": {"r²SCAN": {"+3": "a hole lay in the stack's own filled states, wholly or in part", "−1": "an electron lay in the stack's own empty states, wholly or in part"}}, "binding_energy_in_a_second_code_eV": {"about": "r²SCAN single points on the same structures, against a free F atom, with both cells in charge 0 and no correction for their images.", "VASP 6.6.1": 6.19, "our DFT code": 6.19}, "run_times": ["r²SCAN relaxation in our DFT code, 57 runs (249 to 251 atoms): 46 to 1,497 s each on 16 vCPUs (AMD EPYC, AMD EPYC 9755, Intel Xeon).", "search of the defect's forms with the learned potential PET-MAD, 6 runs (249 to 251 atoms): 270 to 421 s each on 16 vCPUs (AMD EPYC, Intel Xeon).", "r²SCAN single point with a search for lower states in our DFT code, 10 runs (249 to 251 atoms): 138 to 758 s each on 16 vCPUs (AMD EPYC, Intel Xeon).", "r²SCAN rough single points on the proposed forms in our DFT code, 14 runs (249 to 251 atoms): 89 to 445 s each on 16 vCPUs (AMD EPYC, Intel Xeon, Intel Xeon 6975P-C).", "relaxations with a learned potential, and not DFT, 18 runs (249 to 251 atoms): 8 to 19 s each on one shared H100.", "r²SCAN relaxation in our DFT code, 12 runs (249 to 251 atoms): 11 to 23 s each on one H100.", "r²SCAN single point with a search for lower states in our DFT code, 3 runs (249 to 251 atoms): 13 to 19 s each on one H100.", "HSE06 relaxation in our DFT code, 3 runs (250 atoms): 357 to 2,268 s each on 16 vCPUs (AMD EPYC, Intel Xeon).", "HSE06 single point with a search for lower states in our DFT code (250 atoms): 613 s on 32 vCPUs (AMD EPYC).", "HSE06 relaxation in our DFT code, 15 runs (249 to 251 atoms): 15 to 56 s each on one H100.", "HSE06 single point with a search for lower states in our DFT code, 13 runs (249 to 251 atoms): 38 to 62 s each on one H100.", "HISS single point with a search for lower states in our DFT code, 6 runs (249 to 250 atoms): 638 to 3,236 s each on 32 vCPUs (AMD EPYC, Intel Xeon).", "TASK single point with a search for lower states in our DFT code, 6 runs (249 to 250 atoms): 159 to 881 s each on 16 vCPUs (AMD EPYC, Intel Xeon).", "HISS single point with a search for lower states in our DFT code, 5 runs (250 atoms): 60 to 87 s each on one H100.", "TASK single point with a search for lower states in our DFT code, 5 runs (250 atoms): 15 to 24 s each on one H100."]}